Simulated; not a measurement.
{"formula": "Fe3NiB2", "space_group": "Fmm2", "property": "Bader charges", "method": {"name": "r²SCAN, with Bader's analysis of the density", "program": "our DFT code", "known_error": "In our tests on over 100 crystals, our DFT code's and VASP's mean charges of an element differed by 0.01 e in the median, and by about 0.3 e at most, in perchlorates, where our DFT code's match a calculation with all the electrons."}, "notes": ["Sites are numbered by element in the order of the structure's list, and are given only where an element's atoms differ by 0.05 e or more.", "A Bader charge is not an oxidation state: in a salt it's usually smaller, and in an alloy it also counts how the atoms share the space.", "Our own script averages the atoms' charges, and gives any maximum of the density on a bond between two like atoms of a non-metal or metalloid to those atoms.", "Electrons between the atoms, as in an electride, count as an atom's unless the density has a maximum there.", "The remaining notes are on the crystal's structure and ground state.", "r²SCAN puts the magnetic metals Cr, Fe and Co too low in energy beside many of their compounds, so one that has been made can seem unstable, most of all where that element is among its competing phases.", "r²SCAN can give a metal moments that are too large, or that the real one lacks, and can choose the wrong order."], "structure": {"cell": {"a": 4.2, "b": 7.152, "c": 7.188}, "sites": [["Fe", "4a", 0, 0, 0], ["Fe", "8c", 0, 0.165, 0.3367], ["Ni", "4a", 0, 0, 0.6656], ["B", "8b", 0.25, 0.25, 0.0872]], "relaxed_in": "r²SCAN", "starting_structure": "a calculated one from the Open Quantum Materials Database"}, "values": {"mean_charges_e": {"Fe": 0.4, "Ni": -0.06, "B": -0.57}, "charges_of_unlike_sites_e": {"Fe1": 0.47, "Fe2": 0.37}, "mean_basin_volumes_Å3": {"Fe": 9.5, "Ni": 10.0, "B": 7.7}}, "ground_state": {"method": "r²SCAN", "program": "our DFT code", "energy_above_hull_meV_per_atom": 21, "magnetic_order": "ferromagnetic"}, "run_times": {"this_property": ["Our DFT code, r²SCAN single point with Bader charges (6 atoms, 12×12×12 k-mesh, spin-polarised): 2.3 min on 4 vCPUs (AMD EPYC)."]}}